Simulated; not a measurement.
{"formula": "Mo2SeS3", "space_group": "P3m1", "property": "doping limits", "method": {"name": "r²SCAN+rVV10 supercells of the charged native defects, at one k-point, corrected for their size, and set against HSE06's band edges", "program": "VASP 6.6.1, with our DFT code for the band edges and the permittivity, and pydefect 0.10.1 for the correction", "known_error": "Where two crystals' limits differed by 0.75 eV or more, the one with the lower value had reached the higher measured carrier density in 26 of 26 p-type pairs, mostly against three oxides, and 36 of 47 n-type ones, and in wide gaps the limits can be too hopeful by 0.7 eV or more."}, "notes": ["The limits are from vacancies of Mo, Se and S; interstitial Mo, Se and S; the antisites S on Mo, Se on Mo, Mo on S and Mo on Se. Net charges are in brackets, with any spin. With its electrons paired, each is taken at its usual charges, or, if it has none, at growing charges of both signs, up to one that is too great for it, and beyond 4 only as far as its ions' full charges lead. Unpaired electrons are tried where one of those states has a level for them. A listed state needn't be the defect's stable one anywhere in the gap, and at a high charge may include carriers that the host traps beside it. The supercell has 54 atoms, and its images lie 9.6 Å apart. There, at one mean-value k-point, away from Γ, VASP relaxed 114 defect structures with PBEsol, and then, with r²SCAN+rVV10, each defect's best at each charge that it held. A relaxation stops, often at its first step in the second functional, once it is predicted to gain under 4 meV more in the first or 8 meV in the second, and that gain is counted. One that runs out of steps may have up to 50 meV left. The size correction (after Kumagai and Oba) uses a static permittivity of 6.1 to 15.4 by axis.", "A limit is the Fermi level at which the first of these native defects costs nothing, and says nothing of whether a dopant dissolves or is shallow."], "caution": "Some of these results are doubtful; see the notes after them.", "structure": {"cell": {"a": 3.205, "c": 12.595}, "sites": [["Mo", "1a", 0, 0, 0], ["Mo", "1b", "1/3", "2/3", 0.4899], ["Se", "1a", 0, 0, 0.6252], ["S", "1a", 0, 0, 0.3682], ["S", "1b", "1/3", "2/3", 0.1228], ["S", "1b", "1/3", "2/3", 0.8773]], "relaxed_in": "r²SCAN+rVV10", "starting_structure": "a calculated one from the Materials Project"}, "values": {"host_band_gap_eV": 1.17, "p_type_limit_above_valence_band_eV": -1.23, "n_type_limit_below_conduction_band_eV": -1.19, "growth_for_these_limits": "the best for each doping", "are_only_lower_bounds": true}, "ground_state": {"method": "r²SCAN+rVV10", "program": "our DFT code", "energy_above_hull_meV_per_atom": 7, "magnetic_order": "none"}, "notes_on_the_results": {"notes": ["Aligned by the mean electrostatic potential, HSE06's valence-band top lies 0.26 eV below r²SCAN+rVV10's, and its conduction-band bottom 0.08 eV above r²SCAN+rVV10's, whose gap is 0.83 eV with the supercell's settings. The chemical potentials are bounded by the crystal's competing phases, calculated in our DFT code with r²SCAN+rVV10 at 0 K. Any lower form of its own formula is ignored. These energies put the crystal 7 meV per atom above its competing phases of other formulas, which is within the functional's error, so it is taken as level with them, which narrows the chemical potentials' range or fixes them.", "p-type limit: −1.23 eV, counted from the valence-band top into the gap, and so inside the band. Only with the Fermi level there would interstitial Mo (3+, spin 3/2) cost nothing. This is with chemical potentials, counted from the elements at 0 K, of −2.27 eV for Mo, 0.00 eV for Se and −0.35 eV for S, in equilibrium with elemental Se, solid MoS₂ from the Materials Project and solid Mo₃Se₄S₂ from our own calculations.", "In that growth, with the Fermi level at the valence-band top, the formation energies, in the order in which the donors would pin it, are 3.70 eV for interstitial Mo (3+, spin 3/2), 5.11 eV for interstitial Mo (4+), 4.17 eV for interstitial Mo (2+, spin 2), 7.54 eV for Mo on S (3+, spin 1/2), 6.85 eV for Mo on S (2+), 6.96 eV for Mo on Se (2+), 3.77 eV for Se on Mo (+, spin 1/2), 5.16 eV for interstitial Mo (+, spin 3/2), 6.06 eV for Mo on S (+, spin 1/2) and 6.24 eV for Mo on Se (+, spin 1/2). Where a defect costs more at a greater charge, by these energies it never takes that charge with the Fermi level in the gap. For a lower form of Mo on S (2+) and a lower form of Mo on S (3+, spin 1/2) there is only a rough estimate from PBEsol, by which each would pin the Fermi level later. Interstitial Mo (3+, spin 3/2) has 6 S at 2.43 to 2.48 Å.", "n-type limit: −1.19 eV, counted from the conduction-band bottom into the gap, and so inside the band. Only with the Fermi level there would the Se vacancy (2−) and the Mo vacancy (4−) cost nothing. This is with chemical potentials, counted from the elements at 0 K, of −1.39 eV for Mo, −0.44 eV for Se and −0.79 eV for S, in equilibrium with solid MoS₂ from the Materials Project and solid Mo₃Se₄S₂ from our own calculations. The limit depends on how stable solid Mo₃Se₄S₂ really is, for which only a predicted structure was used.", "In that growth, with the Fermi level at the conduction-band bottom, the formation energies, in the order in which the acceptors would pin it, are 2.39 eV for the Se vacancy (2−), 4.77 eV for the Mo vacancy (4−), 2.54 eV for the S vacancy (2−), 4.56 eV for the Mo vacancy (3−, spin 1/2), 6.52 eV for Mo on S (4−), 4.00 eV for interstitial S (2−), 2.05 eV for the Se vacancy (−, spin 1/2), 4.20 eV for interstitial Se (2−), 6.34 eV for Mo on S (3−, spin 1/2), 2.13 eV for the S vacancy (−, spin 1/2), 4.36 eV for the Mo vacancy (2−, spin 1), 4.93 eV for Se on Mo (2−), 5.27 eV for S on Mo (2−), 6.33 eV for Mo on S (2−), 4.27 eV for interstitial S (−, spin 1/2), 4.41 eV for interstitial Se (−, spin 1/2), 4.48 eV for the Mo vacancy (−, spin 3/2), 4.90 eV for Se on Mo (−, spin 1/2), 5.18 eV for S on Mo (−, spin 1/2) and 5.97 eV for Mo on S (−, spin 1/2). Where a defect costs more at a greater charge, by these energies it never takes that charge with the Fermi level in the gap. Around the Se vacancy (2−), its 3 nearest Mo (at first 2.52 Å away) move about 0.05 Å inwards.", "The S vacancy (2+), the S vacancy (+), the Se vacancy (2+), the Se vacancy (+), interstitial Mo (5+), S on Mo (2+), S on Mo (+), Se on Mo (2+), Mo on S (4+), Mo on Se (4+) and Mo on Se (3+) are left out, since each doesn't hold that charge here, and takes electrons from the valence band or from distant atoms. S on Mo (4−), S on Mo (3−), Se on Mo (4−), Se on Mo (3−), Mo on Se (2−) and Mo on Se (−) are left out, since each doesn't hold that charge here, and gives electrons to the conduction band or to distant atoms. Whether a defect holds a charge was tested only in PBEsol or r²SCAN, so a state that is left out might be held with the Fermi level between r²SCAN's band edge and HSE06's. Both limits lie beyond r²SCAN's own band edges, so such a state could pin the Fermi level sooner. A hole or an electron in a wide orbital that is made of a band's own states is taken to move with that band's edge from r²SCAN to HSE06. The formation energies above include that change, which is 0.53 eV for Mo on S (2+), 1.05 eV for Mo on S (3+, spin 1/2), 0.53 eV for Mo on Se (2+), 0.16 eV for Mo on S (2−), 0.32 eV for Mo on S (4−), 0.08 eV for Mo on S (−, spin 1/2) and 0.24 eV for Mo on S (3−, spin 1/2). Far inside a band, a charge state that wasn't calculated can form first. So may one that the defect doesn't hold at the band's edge. Such a limit can therefore be too hopeful, by up to about 1 eV.", "A separate study of Se on S found a state at a charge of −1 that isn't counted here. In the same growth it would put the n-type limit at −0.38 eV, so the one that is given may be too hopeful.", "The remaining notes are on the crystal's structure and ground state.", "An estimate puts this formula's other structure higher. It rests on a stored DFT result in our DFT code's r²SCAN, shifted by a fit to the scale of our DFT code's r²SCAN+rVV10. Only the shift depends on a structure that a learned potential relaxed.", "At its size, the gap in r²SCAN+rVV10 is typically 20 to 40% too narrow, by our tests, and can be under half the real one."]}, "run_times": {"this_property": ["Our DFT code, r²SCAN single point, 2 runs (6 atoms): 5 s (98 k-points) and 9 s (432 k-points) on 4 vCPUs (Intel Xeon).", "Our DFT code, r²SCAN single point with band energies, 3 runs (6 atoms, 225 k-points): from 6 s (bands at 4 k-points) to 17 s (bands at 179 k-points) on 4 vCPUs, summing to 31 s.", "Our DFT code, HSE06 single point with band energies (6 atoms, 225 k-points, bands at 2 k-points): 55 s on 16 vCPUs (AMD EPYC).", "Our DFT code, HSE06 single point (6 atoms, 225 k-points): 40 s on 16 vCPUs (AMD EPYC).", "Our DFT code, r²SCAN DFPT Γ-point phonons, permittivity and Born charges with their ground state (6 atoms, 225 k-points, 225-point k-mesh for the density and further k-points of its own for the field's response): 19 s on 16 vCPUs (AMD EPYC).", "pydefect, finite-size charge corrections, 150 runs: 2 to 3 s each on 4 vCPUs, summing to 5.9 min.", "Its runs, timed or not, include those on the perfect crystal, and any on an element, but not those behind its hull of competing phases."]}}